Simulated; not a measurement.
{"formula": "Zr3N4", "space_group": "Pnma", "property": "self-trapping of a carrier as a small polaron", "of": {"carrier": "hole"}, "method": {"name": "r²SCAN supercell at one k-point, searched from several distortions in PBEsol, with the carrier's self-interaction avoided by taking its energy from an orbital of the distorted, neutral cell and its forces from a run with a twentieth of it", "program": "VASP 6.6.1, with our DFT code for the permittivities", "known_error": "In 34 cases in oxides and halides, of which only three were free holes, it agreed with measurement on whether a carrier traps itself."}, "notes": ["The supercell has 84 atoms, and its images lie 9.8 Å apart. In that cell, at one mean-value k-point, away from Γ, VASP relaxed three starting distortions with PBEsol, in which none bound the hole, and then the likeliest of them with r²SCAN. In r²SCAN, at that k-point, the undistorted cell's highest filled orbital is 89% on N and 11% on Zr, counting only what lies within spheres about the atoms.", "A starting distortion around a single atom was calculated for N, and for no other element. A lower state may have been missed, since the starting structures covered three of the four sites of N.", "Only a few of the crystal's bonds and sites were distorted, so a trap elsewhere isn't ruled out.", "The remaining notes are on the crystal's structure and ground state.", "The gap in r²SCAN is typically 20 to 30% too narrow, by our tests."], "structure": {"cell": {"a": 9.797, "b": 3.282, "c": 10.817}, "sites": [["Zr", "4c", 0.0691, 0.25, 0.1249], ["Zr", "4c", 0.1069, 0.25, 0.5935], ["Zr", "4c", 0.2308, 0.25, 0.8529], ["N", "4c", 0.006, 0.25, 0.7745], ["N", "4c", 0.2624, 0.25, 0.2151], ["N", "4c", 0.3567, 0.25, 0.4819], ["N", "4c", 0.397, 0.25, 0.9723]], "relaxed_in": "r²SCAN", "starting_structure": "a calculated one from the Materials Project"}, "values": {"trapping_energy_eV": 0.0}, "ground_state": {"method": "r²SCAN", "program": "our DFT code", "energy_above_hull_meV_per_atom": 0, "magnetic_order": "none"}, "notes_on_the_results": {"notes": ["No self-trapped hole was found. From the likeliest starting structure it spread too far to count as localised in both functionals, even when the forces that it exerts on the atoms were artificially increased. So the trapping energy is given as 0. A large polaron, wider than the cell, isn't ruled out."]}, "run_times": {"this_property": ["Our DFT code, r²SCAN single point (28 atoms, 32 k-points): 14 s on 4 vCPUs (AMD EPYC).", "Our DFT code, r²SCAN DFPT Γ-point phonons, permittivity and Born charges with their ground state (28 atoms, 84 k-points, further k-points of its own for the field's response): 3.0 min on 16 vCPUs (AMD EPYC).", "pydefect, finite-size charge corrections, 3 runs: 3 to 4 s each on 4 vCPUs (AMD EPYC), summing to 10 s."]}}